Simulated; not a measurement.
{"formula": "Tl2HfSe3", "space_group": "P2_1/m", "property": "point defect", "of": {"defect": "interstitial Hf"}, "method": {"name": "r²SCAN+rVV10 supercell at one k-point, searched from several starting structures in PBEsol, corrected for its size, and set against HSE06's band edges", "program": "VASP 6.6.1, with our DFT code for the band edges and the permittivity, and pydefect 0.10.1 for the correction"}, "notes": ["Charges from +4 to −2 were calculated, in a supercell of 48 atoms whose images lie 11.3 Å apart. There, at one mean-value k-point, away from Γ, VASP relaxed 19 defect structures with PBEsol, and then, with r²SCAN+rVV10, the best at each charge that the defect held. A relaxation stops, often at its first step in the second functional, once it is predicted to gain under 4 meV more in the first or 8 meV in the second, and that gain is counted. One that runs out of steps may have up to 50 meV left. The size correction (after Kumagai and Oba) uses a static permittivity of 21 to 29 by axis.", "The remaining notes are on the crystal's structure and ground state.", "Without spin–orbit coupling, a narrow gap in r²SCAN+rVV10 of a compound of Sb, Te, Hg or Tl can be too wide as well as too narrow.", "With spin–orbit coupling a gap in r²SCAN+rVV10 is usually too narrow, so it needn't be nearer the real one than the gap without."], "caution": "Some of these results are doubtful; see the notes after them.", "structure": {"cell": {"a": 8.146, "b": 3.882, "c": 10.623, "beta": 97.39}, "sites": [["Tl", "2e", 0.0639, 0.25, 0.1587], ["Tl", "2e", 0.7504, 0.25, 0.5038], ["Hf", "2e", 0.4101, 0.25, 0.8345], ["Se", "2e", 0.1307, 0.25, 0.69], ["Se", "2e", 0.4526, 0.25, 0.2891], ["Se", "2e", 0.6913, 0.25, 0.0139]], "relaxed_in": "r²SCAN+rVV10", "starting_structure": "a measured one from the Crystallography Open Database"}, "values": {"host_band_gap_eV": 1.02, "stable_charges": [4, 3, 2, 1, 0], "further_charges_may_be_stable": true, "transition_levels": [{"charges": "+4/+3", "above_valence_band_eV": 0.11, "below_conduction_band_eV": 0.92}, {"charges": "+3/+2", "above_valence_band_eV": 0.37, "below_conduction_band_eV": 0.65}, {"charges": "+2/+1", "above_valence_band_eV": 0.91, "below_conduction_band_eV": 0.12}, {"charges": "+1/0", "above_valence_band_eV": null, "below_conduction_band_eV": null}], "formation_energy_with_fermi_level_at_valence_band_top_eV": {"+4": 1.56, "+3": 1.67, "+2": 2.04, "+1": 2.94, "0": null}, "formation_energy_with_fermi_level_in_mid_gap_eV": 3.06, "growth_for_these_energies": {"favours_the_defect": "most", "chemical_potentials_from_elements_at_0_K_eV": {"Hf": -1.57}, "in_equilibrium_with": ["elemental Tl", "solid HfSe₂ from the Materials Project"]}, "opposite_growth": {"chemical_potentials_from_elements_at_0_K_eV": {"Hf": -4.68}, "in_equilibrium_with": ["solid HfSe₃ from the Materials Project", "solid TlSe from the Materials Project"], "adds_to_formation_energy_eV": 3.11}, "unpaired_electrons": {"+4": 0, "+3": 1, "+2": 0, "+1": 1}, "capture_of_a_carrier": {"charge_before": 3, "captures": "electron", "zero_phonon_line_eV": 0.65, "relaxation_energy_eV": 0.18, "mean_phonon_energy_meV": 16, "huang_rhys_factor": 11.4, "classical_barrier_to_nonradiative_capture_eV": 0.31, "emission_peak_if_radiative_eV": 0.47, "emission_width_at_300_K_eV": 0.23}}, "ground_state": {"method": "r²SCAN+rVV10", "program": "our DFT code", "energy_above_hull_meV_per_atom": 0, "magnetic_order": "none"}, "notes_on_the_results": {"notes": ["Aligned by the mean electrostatic potential, HSE06's valence-band top lies 0.08 eV below r²SCAN+rVV10's, and its conduction-band bottom 0.20 eV above r²SCAN+rVV10's, whose gap is 0.75 eV with the supercell's settings. These values leave out spin–orbit coupling, which narrows the ground state's gap by 0.13 eV. Unless it is said below, a deep level stays put while those edges move, so its depth changes by that edge's shift.", "The level (+1/0) isn't given: a further electron may well be held like the one before it, but this method can't show how deeply. It isn't known whether the defect can turn negative. At a charge of +1 the electron has a wide orbital made of the band's own states, so that electron's energy is counted from the conduction-band bottom, and moves with it from r²SCAN to HSE06.", "At a charge of +4, it has 4 Se at 2.53 to 2.67 Å, and 2 Tl atoms have moved 0.6 to 0.7 Å away from it. At a charge of +3, with one unpaired electron and 76% of the atoms' spin on two Hf, it has 4 Se at 2.58 to 2.69 Å and 1 Hf at 3.06 Å. At a charge of +2, it has 4 Se at 2.60 to 2.67 Å, 1 Hf at 3.03 Å and 2 Tl at 3.15 Å. At a charge of +1, with one unpaired electron and 35% of the atoms' spin on one Hf, it has 4 Se at 2.62 to 2.69 Å, 1 Hf at 3.04 Å and 2 Tl at 3.11 Å, and 2 Tl atoms have moved 0.6 to 0.7 Å away from it.", "At a charge of 0 it or the atoms near it can rearrange, but the best such structure that was found misses being stable by 0.19 eV where it comes nearest: it has 3 Se at 2.52 to 2.58 Å and 1 Tl at 2.95 Å, and one Tl atom has moved 1.0 Å away from it.", "From its element at 0 K, whatever else that would form, it costs 1.57 eV less.", "At a charge of +3 the defect can capture an electron from the conduction-band bottom, which frees 0.65 eV. The atoms then move, by 3.1 amu^½ Å in mass-weighted distance, and give 0.18 eV to phonons, so the emission peaks at 0.47 eV. Of that relaxation, 0.09 eV is the correction for the cell's size, mostly for the ions' polarisation beyond it. The motion and its forces are only those within the cell. By the forces that set off that motion, the phonons' mean energy is 16 meV, and so the Huang–Rhys factor is 11. That makes the band 0.12 eV wide at half its height in the cold, and 0.23 eV at 300 K. The two states' parabolas cross 0.31 eV up, which is the classical barrier to capture without light. Any error in HSE06's gap passes into these energies. Stiff modes rule the phonons' mean energy, so the Huang–Rhys factor is a lower bound. In our tests in GaN, this method's emission peaks were 0.15 to 0.9 eV too low.", "Where Hf has a partly filled d or f shell, its levels are less sure, since r²SCAN misplaces such a shell. That near the valence-band top, and at so high a charge, (+4/+3) may not lie in the gap at all, given the error of the correction for the cell's size.", "These further numbers aren't settled. By r²SCAN+rVV10's own states, at +4, +3, +2, +1, 0 and −1, (+1/0) lies 0.18 eV inside the conduction band. A carrier in a wide orbital is counted from its band edge there, and moves with it from r²SCAN to HSE06. The energy of so spread an electron depends on the cell. At its one k-point, the perfect crystal's lowest empty level lies 0.41 eV above the conduction-band bottom.", "These numbers aren't settled, and are only for information. With the Fermi level at the valence-band top, the formation energy came out at 3.96 eV or less at a charge of 0. A bound isn't a run's energy, but that of the next charge with a weakly bound carrier added.", "With the Fermi level at the valence-band top, the formation energy is 5.41 eV at a charge of −1. By these runs that charge is never stable, and in a larger cell the defect may not keep it.", "The size correction reaches 1.5 eV, so the energy at a charge of +4 is less sure. Each charge's spin was chosen at a k-point that splits degenerate levels, and in PBEsol unless another came close there, so a higher one may be the true one. Only its likeliest places were calculated, so a lower one may have been missed. Only the nearest neighbours are listed, so longer bonds may be left out."], "on_the_method": {"known_error": "This sort of defect wasn't checked systematically, but donors' levels deeper than 0.1 eV were 0.4 eV from measured ones on average, and anion vacancies' 0.6 eV; formation energies were 0.5 eV off for Schottky and Frenkel pairs, nearly all in halides, and a like calculation of neutral oxygen vacancies was 0.8 eV off."}}, "run_times": {"this_property": ["Our DFT code, r²SCAN single point, 2 runs (12 atoms): 16 s (30 k-points) and 35 s (120 k-points) on 4 vCPUs (AMD EPYC).", "Our DFT code, r²SCAN single point with band energies (12 atoms, 72 k-points, bands at 137 k-points): 18 s on 16 vCPUs (AMD EPYC).", "Our DFT code, r²SCAN single point with band energies (12 atoms, 72 k-points, bands at 28 k-points): 30 s on 4 vCPUs (AMD EPYC).", "Our DFT code, HSE06 single point with band energies (12 atoms, 48 k-points, bands at 1 k-point): 3.3 min on 16 vCPUs (AMD EPYC).", "Our DFT code, r²SCAN single point with band energies (12 atoms, 70 k-points, bands at 4 k-points): 19 s on 4 vCPUs (AMD EPYC).", "Our DFT code, r²SCAN DFPT Γ-point phonons, permittivity and Born charges with their ground state (12 atoms, 72 k-points, 270-point k-mesh for the density and further k-points of its own for the field's response): 11 s on one H100 GPU.", "pydefect, finite-size charge corrections, 25 runs: 2 to 3 s each on 4 vCPUs, summing to 52 s.", "Its runs, timed or not, include those on the perfect crystal, and any on an element, but not those behind its hull of competing phases."]}}